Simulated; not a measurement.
{"formula": "Si3As4", "space_group": "P-43m", "property": "large polarons", "method": {"name": "r²SCAN, by Fröhlich's model and Feynman's solution of it, from the band masses, the Born charges and the vibrations at Γ", "program": "dft", "known_error": "In our tests on six simple semiconductors and halides, the electrons' coupling lay within 20% of the value that follows from measurements in five (listed by Devreese, arXiv:cond-mat/0004497) and was half of it in CuCl (whose measured phonon we took from memory), and holes, edges of d or f bands and compounds of Pb, Bi or Po weren't tested."}, "notes": ["Spin–orbit coupling is left out. Where an edge is made of the levels of As, other than s levels, it can change that carrier's mass severalfold, and the other values change with the mass.", "Masses are in electron masses, at the polar phonons' energy from each band edge, and α is the Fröhlich coupling. The model leaves out short-range forces, which can trap a carrier whatever its α.", "Here k is in the reciprocal vectors of the cell that is given."], "caution": "Some of these results are doubtful; see the notes after them.", "values": {"electron_frohlich_coupling": 0.06, "electron_polaron_binding_meV": 2.5, "electron_polaron_mass_m_e": 0.35, "hole_frohlich_coupling": 0.064, "hole_polaron_binding_meV": 2.7, "hole_polaron_mass_m_e": 0.34, "mean_longitudinal_polar_phonon_meV": 43}, "structure": {"cell": {"a": 5.328}, "sites": [["Si", "3c", 0, 0.5, 0.5], ["As", "4e", 0.224, 0.224, 0.224]], "relaxed_in": "r²SCAN", "starting_structure": "a calculated one from the Materials Project"}, "ground_state": {"method": "r²SCAN", "program": "dft", "energy_above_hull_meV_per_atom": 68, "magnetic_order": "none"}, "notes_on_the_results": {"notes": ["ε∞ is 13.40 and ε₀ is 14.5, and 1/ε∞ − 1/ε₀, as a mean over directions, is 0.00553. The longitudinal polar modes that screen most lie between 42 and 54 meV.", "Electrons, at Γ: the conductivity mass is 0.35, and α uses ⟨√m⟩² = 0.36, over 2 bands. Summed over the polar modes, α is 0.06, and with a mean phonon of 43 meV the length √(ħ/2mω) is 15.8 Å. The polaron is bound by 2.5 meV, and its mass is 0.35. By direction and band, the masses run from about 0.21 to 0.80 or more, so one mass stands for them only roughly.", "Holes, at a point near k = (0.18, 0.18, 0): the conductivity mass is 0.34, and α uses ⟨√m⟩² = 0.41. Summed over the polar modes, α is 0.06, and with a mean phonon of 43 meV the length √(ħ/2mω) is 14.9 Å. The polaron is bound by 2.7 meV, and its mass is 0.34. With the band's anisotropy, the coupling is taken to add to the polaron's mass as α = 0.08 would in a round band. By direction and band, the masses run from about 0.16 to 1.2 or more, so one mass stands for them only roughly. Another valley at a point near k = (0.04, 0.04, 0.01), 0.09 eV further from the gap, is left out.", "With so narrow a calculated gap, ε∞ and a light band's mass can be far off, and the polarons' values with them.", "The remaining notes are on the crystal's structure and ground state.", "At its size, the gap in r²SCAN is typically 20 to 40% too narrow, by our tests, and can be under half the real one."]}, "run_times": {"this_property": ["r²SCAN DFPT Γ-point phonons, permittivity and Born charges with their ground state (7 atoms, 256 k-points, 2,048-point k-mesh for the density and further k-points of its own for the field's response): 41 s on 16 vCPUs (Intel Xeon).", "r²SCAN single point with band energies, 6 runs (7 atoms, 128 k-points): from 5 s (bands at 1 k-point) to 11 s (bands at 92 k-points) on 4 vCPUs (Intel Xeon), summing to 42 s.", "Together these used 14 vCPU-minutes."]}}